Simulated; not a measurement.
{"formula": "Eu(IO3)2", "space_group": "C2/c", "property": "altermagnetism and spin splitting", "method": {"name": "r²SCAN", "program": "dft", "known_error": "Its classing of a given order agreed with a second analysis for all 137 antiferromagnets in our tests, so it is as sure as the calculated order and structure."}, "notes": ["These values belong to the calculated collinear order, which may well not be the real one, and another order would have others.", "The values leave out spin–orbit coupling.", "The remaining notes are on the crystal's structure and ground state.", "r²SCAN can make the volume of a compound of divalent Eu 5% too small.", "r²SCAN can choose the wrong magnetic order in a metal."], "caution": "The crystal's structure or ground state is in some doubt; see the notes after the results.", "structure": {"cell": {"a": 11.879, "b": 8.009, "c": 7.79, "beta": 126.58}, "sites": [["Eu", "4e", 0, 0.1514, 0.25], ["I", "8f", 0.1828, 0.4662, 0.7156], ["O", "8f", 0.0869, 0.342, 0.0793], ["O", "8f", 0.1363, 0.0387, 0.6358], ["O", "8f", 0.1811, 0.3856, 0.4924]], "relaxed_in": "r²SCAN", "starting_structure": "a calculated one from the Open Quantum Materials Database"}, "values": {"is_altermagnet": false, "largest_spin_moment_within_a_sphere_μB": 6.68}, "ground_state": {"method": "r²SCAN", "program": "dft", "energy_above_hull_meV_per_atom": 69, "magnetic_order": "antiferromagnetic", "kind_of_order_is_decided_in_this_method": false}, "notes_on_the_results": {"notes": ["In the calculated order, spins are opposed in half of the Eu–Eu pairs at 4.59 Å and in none at 5.04 Å. The real crystal's pattern can be another.", "It isn't an altermagnet, since a translation takes one spin's atoms to the other's, which makes the two spins' bands the same at every k-point. None of the orders that were searched is one.", "The remaining notes are on the crystal's structure and ground state.", "Another structure of this formula, one built by analogy with a form of SrI₂O₆, in space group P-1, lies 23 meV per atom below the crystal.", "The magnetic order is undecided, since the lowest states are too close to rank with confidence.", "r²SCAN puts europium's filled 4f states too high, which often closes a gap. In that functional the crystal's electrons nearly fill whole bands, so the real one may well be a semiconductor.", "Spin–orbit coupling takes the ground state's density of states at the Fermi level from 0.45 to 0.75 per eV per atom. So large a change may come from a sharp peak, and is then unreliable."]}}